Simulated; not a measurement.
{"material": "amorphous Zn₁₆Te₈₄ oxide", "family": "optical oxide films and glasses", "design": {"base": "Te", "second": "Zn", "second_percent": 16, "third": null, "third_percent": 0, "fourth": null, "fourth_percent": 0}, "nominal_atomic_percent": {"O": 64.79, "Te": 29.58, "Zn": 5.63}, "method": "One cell of this glass, which learned potentials quenched from the melt and DFT then relaxed. One cell's values scatter about the glass's. Springs kept the hot anions from pairing. So fast a quench leaves more disorder than a real glass has, and the composition may really crystallise or unmix. VASP then calculated the cells in r²SCAN+rVV10 at one k-point, without spin. A cell counts as relaxed if no force is over 0.15 eV/Å. A learned potential proposes how the ions follow a strain or a field, and directions in which it slides are pinned. That can leave one cell's modulus a fifth too high. The moduli are Voigt's averages, an upper bound. Neighbours are counted within 1.32 times the cation's usual distance to its three nearest anions, and their means are over the cations. The mean bond length averages each kind of bond's median. The formation energy is from the elements' crystals and molecules, whose runs had their own cutoff and k-meshes, with no correction. The electrons' responses are plain r²SCAN's. The spectrum is of independent electrons on a finer mesh, with the empty bands raised by HSE06's shift. Tauc's line is fitted where α is 30,000 to 200,000 per cm, and no gap is given where it ends well below the cells' lowest transitions. The index is at 633 nm, from ε∞ in a finite field, with that spectrum's dispersion.", "check_against_measurements": {"summary": "Against measurements on dense films and bulk glasses of oxides and oxynitrides, this method's mean error, and its root-mean-square error in a change, were: density 1% low and 5% (45 cases); Young's modulus 18% low and 21% (29 cases); index 1% high and 3% (34 cases); dielectric constant κ 3% low and 37% (76 cases); Tauc gap 13% low and 23% (31 cases, and 1 with no value). Over amorphous materials of all sorts, they were 1% high and 2% for 50 bond lengths, and 1% high and 13% for 53 coordination numbers. No formation energy or thermal conductivity was compared.", "properties": {"density": {"bar": "met", "least_change_taken_as_resolved": "12%"}, "Young's modulus": {"bar": "missed, with an error in a change of 21% (23% among films), against a bar of 11% and 64% for predicting no change", "least_change_taken_as_resolved": "26%"}, "refractive index": {"bar": "missed, with an error in a change of 4.1% among films, against a bar of 3.5% and 19% for predicting no change", "least_change_taken_as_resolved": "7%"}, "dielectric constant κ": {"bar": "missed, with an error in a change of 37% (45% among films), against a bar of 15% and 90% for predicting no change", "least_change_taken_as_resolved": "57%"}, "Tauc gap": {"bar": "missed, with an error in a change of 23%, against a bar of 9% and 39% for predicting no change", "least_change_taken_as_resolved": "26%"}, "mean bond length": {"bar": "missed, with an error in a change of 2.7% among films, against a bar of 2% and 22% for predicting no change", "least_change_taken_as_resolved": "4%"}, "mean coordination number": {"bar": "missed, with an error in a change of 13% (15% among films), against a bar of 10% and 69% for predicting no change", "least_change_taken_as_resolved": "17%"}}}, "atoms_in_the_cell": {"O": 64, "Te": 29, "Zn": 6}, "density_g_per_cm3": 5.438, "youngs_modulus_gpa": 39.193, "mean_coordination": 4.114, "mean_bond_length_angstrom": 1.968, "formation_energy_ev_per_atom": -1.15, "static_dielectric_constant": 18.85, "refractive_index": 2.129, "tauc_gap_ev": 3.647, "bulk_modulus_gpa": 32.116, "shear_modulus_gpa": 15.114, "electronic_dielectric_constant": 4.276, "hse06_gap_between_levels_at_gamma_ev": 3.612, "failures": [], "structure_from_the_learned_potential": {"cubic_cell_side_angstrom": 11.417, "positions_angstrom": {"O": [[8.382, 0.766, 11.045], [8.636, 4.797, 3.397], [7.508, 10.03, 6.535], [7.242, 7.602, 8.747], [0.054, 1.549, 5.163], [3.529, 8.912, 6.747], [3.906, 3.165, 10.176], [9.621, 11.282, 8.94], [0.437, 9.602, 9.122], [0.44, 3.616, 2.664], [9.06, 1.049, 6.166], [5.609, 11.036, 3.31], [8.274, 9.142, 1.756], [7.465, 5.719, 10.699], [0.727, 0.863, 9.907], [3.666, 9.303, 4.321], [2.906, 6.31, 6.715], [3.447, 9.726, 10.883], [5.329, 2.899, 7.89], [10.872, 5.829, 4.786], [2.67, 2.142, 3.628], [9.051, 4.212, 6.283], [6.521, 3.671, 5.437], [2.285, 1.525, 7.748], [2.401, 8.108, 1.28], [4.205, 0.224, 6.561], [6.39, 8.582, 3.831], [1.999, 4.005, 7.48], [7.235, 4.71, 8.013], [0.943, 0.933, 1.77], [9.444, 8.453, 3.882], [0.894, 6.911, 10.618], [6.838, 0.651, 8.682], [5.864, 5.346, 3.626], [10.157, 10.249, 5.748], [8.178, 2.84, 1.438], [9.878, 5.704, 9.156], [3.586, 5.831, 0.1], [9.633, 6.427, 0.454], [10.288, 11.406, 3.187], [2.999, 4.7, 2.518], [4.567, 5.411, 8.606], [11.003, 8.596, 0.827], [1.903, 3.038, 0.264], [6.037, 2.215, 2.95], [6.05, 10.691, 11.139], [1.493, 10.619, 6.047], [3.264, 7.689, 9.03], [3.932, 3.901, 5.267], [5.553, 4.458, 1.233], [3.957, 6.724, 4.522], [10.95, 2.487, 7.693], [6.406, 7.289, 1.236], [3.449, 0.809, 0.111], [9.762, 7.949, 7.631], [6.601, 0.937, 5.472], [3.271, 10.663, 2.174], [11.188, 4.525, 0.077], [0.828, 9.718, 2.806], [5.32, 9.734, 8.583], [5.389, 7.669, 10.338], [0.751, 7.086, 7.987], [8.474, 6.891, 5.769], [5.863, 1.967, 0.093]], "Te": [[1.853, 9.922, 1.129], [7.259, 7.601, 10.889], [5.14, 1.25, 4.304], [5.266, 7.839, 8.347], [7.751, 7.685, 2.845], [1.105, 2.738, 8.687], [3.898, 2.611, 0.618], [4.465, 5.896, 1.764], [4.447, 11.168, 10.216], [0.164, 6.789, 0.941], [8.382, 10.899, 5.142], [9.331, 4.825, 10.769], [7.532, 3.134, 6.938], [5.254, 5.33, 5.384], [10.842, 7.732, 9.206], [2.385, 5.98, 8.517], [5.552, 4.034, 9.432], [2.701, 7.868, 5.374], [10.909, 0.552, 6.681], [7.237, 1.253, 1.232], [10.984, 10.89, 10.238], [0.719, 0.22, 3.601], [9.935, 4.171, 4.544], [7.739, 10.883, 9.771], [0.234, 2.674, 1.006], [2.102, 3.848, 3.948], [10.159, 7.666, 5.553], [4.741, 9.401, 2.791], [2.771, 10.699, 7.377]], "Zn": [[3.352, 7.683, 10.985], [7.003, 4.012, 2.615], [8.339, 6.355, 7.663], [10.121, 9.628, 2.334], [3.598, 2.83, 6.976], [6.006, 11.096, 7.125]]}}, "structure_relaxed_by_dft": {"cubic_cell_side_angstrom": 11.604, "positions_angstrom": {"O": [[8.44, 0.859, 11.196], [8.597, 4.88, 3.437], [7.72, 10.224, 6.703], [7.345, 7.681, 8.929], [11.603, 1.56, 5.163], [3.552, 9.088, 6.897], [4.0, 3.24, 10.394], [9.765, 11.512, 9.131], [0.357, 9.769, 9.2], [0.488, 3.693, 2.613], [9.234, 1.062, 6.294], [5.59, 11.26, 3.403], [8.479, 9.237, 1.856], [7.648, 5.851, 10.923], [0.738, 0.825, 9.973], [3.728, 9.436, 4.412], [2.97, 6.476, 6.891], [3.568, 9.872, 11.129], [5.362, 2.98, 8.061], [10.888, 5.745, 4.765], [2.788, 2.24, 3.541], [9.133, 4.104, 6.231], [6.511, 3.664, 5.577], [2.399, 1.609, 7.81], [2.408, 8.258, 1.282], [4.36, 0.151, 6.64], [6.484, 8.781, 3.852], [2.04, 4.123, 7.652], [7.392, 4.746, 8.113], [0.868, 0.968, 1.829], [9.544, 8.539, 4.099], [0.916, 7.103, 10.759], [6.96, 0.639, 8.807], [5.857, 5.365, 3.708], [10.404, 10.503, 5.864], [8.25, 2.891, 1.456], [10.027, 5.823, 9.311], [3.622, 5.982, 0.153], [9.892, 6.505, 0.432], [10.455, 11.495, 3.242], [2.991, 4.894, 2.588], [4.622, 5.489, 8.808], [11.209, 8.708, 0.881], [1.967, 2.995, 0.261], [6.164, 2.207, 3.018], [6.151, 10.918, 11.299], [1.586, 10.918, 6.128], [3.361, 7.814, 9.228], [3.927, 4.046, 5.375], [5.553, 4.54, 1.276], [4.058, 6.873, 4.691], [11.252, 2.575, 7.725], [6.561, 7.434, 1.275], [3.569, 0.808, 0.087], [9.952, 8.054, 7.713], [6.754, 0.897, 5.538], [3.28, 10.81, 2.218], [11.42, 4.559, 11.563], [0.845, 9.898, 2.808], [5.461, 9.855, 8.765], [5.513, 7.773, 10.533], [0.794, 7.243, 8.134], [8.609, 6.837, 5.953], [5.943, 2.034, 0.129]], "Te": [[1.89, 10.071, 1.156], [7.379, 7.706, 11.101], [5.291, 1.3, 4.426], [5.399, 7.971, 8.546], [7.823, 7.833, 2.907], [1.184, 2.783, 8.763], [3.976, 2.602, 0.613], [4.483, 5.982, 1.812], [4.534, 11.294, 10.393], [0.221, 6.927, 0.886], [8.604, 11.066, 5.306], [9.552, 4.939, 10.932], [7.611, 3.186, 7.034], [5.301, 5.395, 5.47], [11.027, 7.9, 9.279], [2.434, 6.165, 8.682], [5.596, 4.096, 9.588], [2.798, 8.013, 5.525], [11.116, 0.613, 6.73], [7.329, 1.306, 1.228], [11.172, 11.077, 10.351], [0.675, 0.206, 3.609], [9.922, 4.133, 4.463], [7.881, 11.126, 9.939], [0.276, 2.736, 0.968], [2.112, 3.879, 3.928], [10.278, 7.571, 5.628], [4.781, 9.612, 2.886], [2.86, 10.946, 7.449]], "Zn": [[3.44, 7.833, 11.189], [7.004, 4.061, 2.626], [8.477, 6.435, 7.889], [10.325, 9.667, 2.461], [3.65, 3.041, 7.097], [6.149, 11.237, 7.253]]}}, "run_times": ["melt and quench on the learned potential PET-MAD-S 1.6 (with VASP's single points, to correct its pressure), 6 runs (99 to 102 atoms): 4,516 to 4,943 s each on 4 vCPUs (Intel Xeon).", "r²SCAN+rVV10 relaxation in VASP, 6 runs (99 to 102 atoms): 1,052 to 3,994 s each on 16 vCPUs (AMD EPYC, Intel Xeon).", "r²SCAN response to a field in VASP, 4 runs (99 to 102 atoms): 957 to 2,311 s each on 16 vCPUs (AMD EPYC).", "r²SCAN+rVV10 force constants in VASP, 4 runs (99 to 102 atoms): 1,146 to 1,931 s each on 16 vCPUs (AMD EPYC, Intel Xeon).", "r²SCAN+rVV10 elastic constants in VASP, 6 runs (99 to 102 atoms): 1,947 to 3,369 s each on 16 vCPUs (AMD EPYC, Intel Xeon).", "HSE06 levels in VASP, 4 runs (99 to 102 atoms): 275 to 379 s each on 16 vCPUs (AMD EPYC, Intel Xeon).", "r²SCAN optical spectrum in VASP, 4 runs (99 to 102 atoms): 675 to 1,034 s each on 16 vCPUs (AMD EPYC, Intel Xeon)."]}